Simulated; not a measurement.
{"formula": "Sr6Bi2AsSe", "space_group": "P2_1/c", "property": "Bader charges", "method": {"name": "r²SCAN+rVV10, with Bader's analysis of the density", "program": "our DFT code", "known_error": "In our tests on over 100 crystals, our DFT code's and VASP's mean charges of an element differed by 0.01 e in the median, and by about 0.3 e at most, in perchlorates, where our DFT code's match a calculation with all the electrons."}, "notes": ["A Bader charge is not an oxidation state: in a salt it's usually smaller, and in an alloy it also counts how the atoms share the space.", "Our own script averages the atoms' charges, and gives any maximum of the density on a bond between two like atoms of a non-metal or metalloid to those atoms.", "Electrons between the atoms, as in an electride, count as an atom's unless the density has a maximum there.", "The values leave out spin–orbit coupling."], "caution": "The crystal's structure or ground state is in some doubt; see the notes after the results.", "values": {"mean_charges_e": {"Sr": 1.36, "Bi": -2.17, "As": -2.15, "Se": -1.66}, "mean_basin_volumes_Å3": {"Sr": 23.9, "Bi": 69.6, "As": 48.6, "Se": 44.6}}, "structure": {"cell": {"a": 7.69, "b": 8.703, "c": 13.577, "beta": 124.27}, "sites": [["Sr", "4e", 0.1149, 0.0493, 0.248], ["Sr", "4e", 0.2377, 0.6935, 0.063], ["Sr", "4e", 0.3852, 0.1848, 0.0639], ["Bi", "4e", 0.2899, 0.0957, 0.7479], ["As", "2a", 0, 0, 0], ["Se", "2d", 0.5, 0, 0.5]], "relaxed_in": "r²SCAN+rVV10", "starting_structure": "a calculated one from the Alexandria database"}, "ground_state": {"method": "r²SCAN+rVV10", "program": "our DFT code", "energy_above_hull_meV_per_atom": 104, "magnetic_order": "ferromagnetic", "kind_of_order_is_decided_in_this_method": false}, "notes_on_the_results": {"notes": ["The remaining notes are on the crystal's structure and ground state.", "The magnetic order is undecided, since a rougher run with opposed spins, which are slight within the atomic spheres, ended near or below parallel spins and wasn't followed up. DFT often gives a metal weak moments that the real one lacks, so this one's may not be real."]}, "run_times": {"this_property": ["Our DFT code, r²SCAN+rVV10 single point with Bader charges (20 atoms, 120 k-points, spin-polarised): 3.2 min on 16 vCPUs (Intel Xeon)."]}}